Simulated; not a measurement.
{"formula": "HfTiPd4Al2", "space_group": "P-6m2", "property": "orbital make-up of the electronic states", "method": {"name": "r²SCAN, with Löwdin's projections of the states", "program": "our DFT code", "known_error": "In our tests on 61 crystals, our DFT code and VASP agreed within 0.05 eV on a centre and 1 point on a share nine times in ten, but another choice of orbitals often changes a share by 10 to 60% of itself, and typically moves a centre by 0.1 eV, or by 0.3 for an early metal's d and 0.7 for a metal's p."}, "notes": ["Our DFT code projects the states on free atoms' orbitals, made orthogonal by Löwdin's method, and our own script averages over energy, so counts and shares are approximate.", "A shell's centre is the mean energy of the middle 80% of its filled states, over all its element's atoms, and its marks are the means around their 10% and 90% points. Its count includes its share of the bonds, so a formally empty shell has one too.", "Energies are from the Fermi level, and states are counted down to −12 eV, or −17 for Hf 5d, Ti 3d and Al 3p. A shell may have gaps between its marks, so its centre is a mean and needn't be a level. Weight in a distant band can pull a mark far out, and the centre too.", "Densities of states are of both spins, and are converged to about 5%, except beside narrow peaks and in dips. Those at the Fermi level are averaged over about 0.1 eV, so beside a steep edge they take in its tail.", "The rest of the states lies in shells that aren't named, such as most elements' outer s, or in no orbital, as between the atoms. Most metals' empty p shells aren't projected on, so their neighbours' counts and shares take in part of that weight.", "These states are calculated without spin–orbit coupling, which would split Hf 5d."], "values": {"filled_shells": {"Hf 5d": {"electrons_per_atom": 2.7, "centre_eV": -2.61, "lower_mark_eV": -5.7, "upper_mark_eV": -0.3}, "Ti 3d": {"electrons_per_atom": 2.7, "centre_eV": -1.75, "lower_mark_eV": -5.0, "upper_mark_eV": -0.1}, "Pd 4d": {"electrons_per_atom": 9.2, "centre_eV": -3.86, "lower_mark_eV": -5.3, "upper_mark_eV": -2.2}, "Al 3p": {"electrons_per_atom": 2.3, "centre_eV": -3.02, "lower_mark_eV": -5.8, "upper_mark_eV": -0.3}}, "states_at_the_fermi_level_per_eV_per_atom": 0.67, "mean_states_per_eV_per_atom_in_ranges_from_the_fermi_level": {"−1.5 to 0 eV": 0.54, "−0.3 to 0 eV": 0.76, "0 to 0.3 eV": 0.41, "0 to 1.5 eV": 0.6}, "shares_at_the_fermi_level_percent": {"Ti 3d": 31, "Al 3p": 27, "Hf 5d": 16, "Pd 4d": 12, "the rest": 13}, "states_at_the_fermi_level_per_eV_per_atom_of_its_element": {"Hf 5d": 0.86, "Ti 3d": 1.67, "Pd 4d": 0.16, "Al 3p": 0.72}}, "structure": {"cell": {"a": 4.236, "c": 8.393}, "sites": [["Hf", "1a", 0, 0, 0], ["Ti", "1d", "1/3", "2/3", 0.5], ["Pd", "2g", 0, 0, 0.3394], ["Pd", "2h", "1/3", "2/3", 0.1669], ["Al", "2i", "2/3", "1/3", 0.2641]], "relaxed_in": "r²SCAN", "starting_structure": "a calculated one from the Open Quantum Materials Database"}, "ground_state": {"method": "r²SCAN", "program": "our DFT code", "energy_above_hull_meV_per_atom": 36, "magnetic_order": "none"}, "notes_on_the_results": {"notes": ["Within 1.5 eV of the Fermi level the density of states, per eV and atom and averaged over about 0.1 eV, is highest (0.97) at +1.35 eV. Within 1.5 eV of the Fermi level it is lowest (0.29) at +0.30 eV."]}, "run_times": {"this_property": ["Our DFT code, r²SCAN single point with density of states (8 atoms, 500 k-points, 2,592-point k-mesh for the density of states): 71 s on 4 vCPUs (AMD EPYC)."]}}